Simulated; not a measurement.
{"formula": "CsTl2NbSe4", "space_group": "I222", "property": "refractive index and optical absorption", "method": {"name": "r²SCAN+rVV10 by independent particles, moved to HSE06's gap, without excitons, local fields, phonons or spin–orbit coupling", "program": "dft", "known_error": "In our tests on 54 crystals with direct gaps over 1.2 eV, it missed the refractive index measured below the gap by 3% on average, while Abbe numbers were about a quarter too high, and absorption near the edge was often only half the measured."}, "notes": ["If p, d or f levels of Tl form a band edge, spin–orbit coupling mixes them, which can shrink the spread between polarisations."], "caution": "Some of these results are doubtful; see the notes after them.", "values": {"refractive_index_at_long_wavelengths": 2.84, "electronic_permittivity": 8.08, "refractive_index_at_589_nm": 3.1, "refractive_index_at_589_nm_by_polarisation": {"along a": 3.43, "along b": 3.29, "along c": 2.57}, "birefringence_at_long_wavelengths": 0.181, "birefringence_at_589_nm": 0.863, "abbe_number": null, "onset_of_direct_absorption_at_1_per_μm_eV": 0.76, "onset_above_band_gap_eV": 0.47, "onset_of_direct_absorption_at_10_per_μm_eV": 1.89, "direct_absorption_at_589_nm_per_μm": 17, "efficiency_of_an_ideal_solar_cell_0.5_μm_thick_by_direct_absorption_percent": 3.5}, "structure": {"cell": {"a": 7.429, "b": 8.38, "c": 8.98}, "sites": [["Cs", "2a", 0, 0, 0], ["Tl", "4j", 0, 0.5, 0.3049], ["Nb", "2c", 0, 0, 0.5], ["Se", "8k", 0.1931, 0.1692, 0.6464]], "relaxed_in": "r²SCAN+rVV10", "starting_structure": "a calculated one from the Alexandria database"}, "ground_state": {"method": "r²SCAN+rVV10", "program": "dft", "energy_above_hull_meV_per_atom": 70, "magnetic_order": "none"}, "notes_on_the_results": {"notes": ["Every transition is moved up by 0.22 eV, which makes the least direct gap 0.73 eV, as in HSE06. The band gap in HSE06 is 0.29 eV, and without phonons nothing is absorbed between the two.", "The transition across r²SCAN+rVV10's least direct gap, at Γ, is allowed: its Kane energy 2|p|²/m is 1.57 eV, as a mean over polarisations (0.00 along a, 0.00 along b and 4.7 along c).", "Some polarisation reaches 1 per μm at 0.73 eV, and at 1.78 eV all of them do, a spread of 1.05 eV. By axis, it is first reached at 1.56 eV along a, 1.78 eV along b and 0.73 eV along c.", "Up to 8 eV, the mean ε₂, smoothed by 0.1 eV, has peaks of 7.2 at 2.9 eV and 7.8 at 4.6 eV.", "Light of 589 nm lies above the direct gap, so the index there is the real part of a complex one, which we haven't tested and which can change fast with the wavelength. The mean index doesn't rise from 656 nm to 486, where it is 3.39 and 3.00, so it has no Abbe number.", "Sunlight (AM1.5G) offers 69.0 mA/cm² above the band gap of 0.29 eV, of which a film 500 nm thick on a mirror, with no reflection at its front, absorbs 55.5 by direct transitions. With only the radiative loss of a perfect absorber with that gap, a film's efficiency would be 3.5%.", "Spin–orbit coupling, which is left out, narrows the least direct gap by 0.10 eV, and may move the onsets by as much. A solar cell's efficiency could be far from this one.", "The onsets share the error of HSE06's gap. In our tests on 27 semiconductors to which it gave under 1 eV, HSE06 missed the measured gap by 0.2 eV on average.", "The remaining notes are on the crystal's structure and ground state.", "In r²SCAN+rVV10, a gap as narrow as this crystal's is often half the real one, or less."]}, "run_times": {"this_property": ["HSE06 single point, 2 runs (8 atoms, 4×4×4 k-mesh): 10 to 30 s each on 16 vCPUs.", "HSE06 single point with band energies (8 atoms, 4×4×4 k-mesh, bands at 4 k-points): 44 s on 16 vCPUs (Intel Xeon).", "r²SCAN+rVV10 single point with independent-particle optics (8 atoms, 5×5×5 k-mesh, 110 bands, k·p interpolation between the k-points): 69 s on 4 vCPUs (Intel Xeon).", "r²SCAN+rVV10 single point with independent-particle optics (8 atoms, 5×5×5 k-mesh, 1 k-point for the optics, 19 empty bands): 41 s on 4 vCPUs (Intel Xeon).", "Together these used 30 vCPU-minutes."]}}